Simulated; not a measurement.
{"subject": "Diffusion of one Na adatom on Al(110)", "series": ["Adatoms on Al(110), in which the adatom changes", "Na adatoms on metals' fcc (110) faces, in which the substrate's metal changes"], "substrate": "The cell has Al₈₄ and one adatom, in 11.28 × 11.97 Å at 90°, and is 24.0 Å high. It was cut from the fcc crystal (a = 3.990 Å in r²SCAN+rVV10), with close-packed rows along x, and its lowest 36 atoms are held. The clean slab was relaxed in each semilocal method, also from one random shake, which found nothing lower by over 0.02 eV. No other reconstruction was tried, whatever the real face does.", "method": {"r²SCAN+rVV10": "Plane-wave PAW in the DFT code, with a cutoff of 450 eV (the middle of a smooth one), 3 × 3 k-points centred on Γ, Gaussian smearing of 0.15 eV extrapolated to zero, and a dipole correction. Sites and saddles were run without spin, unless a test of each found a lower magnetic state. Each site and saddle is converged to 0.03 eV/Å on DFT's own forces, and each saddle's DFT curvature along its path is negative or nearly zero, unless a doubt says otherwise. Forces had an SCF tolerance of 1e-6 eV an atom, which is looser than the default. Each energy had the default, and the program's search for lower electronic states.", "PBEsol": "Converged in the same way at its own lattice constant (+0.6%), with a cutoff of 420 eV. Its points began at r²SCAN+rVV10's, and it had no search of its own for other sites or paths.", "RPBE": "Converged in the same way at its own lattice constant (+1.9%), with a cutoff of 420 eV. Its points began at r²SCAN+rVV10's, and it had no search of its own for other sites or paths.", "search": "The learned potential PET-MAD-S v1.6.0, corrected to this case's 22 r²SCAN+rVV10 points, proposed the structures. From 7 unlike places it found 1 site and traced 2 paths between sites, and 2 exchanges with one surface atom, of which DFT followed the lowest if it came within about 0.6 eV of the hops. Every energy here is DFT's, but which sites a saddle joins, and the stability of each point in other directions, rest on that corrected potential.", "left_out": "The energies have no zero-point or thermal part, and no spin–orbit coupling. The cell is neutral, and the surface has no defects but those named."}, "known_errors": ["Against 87 measured barriers on flat faces, mostly of metals, r²SCAN+rVV10's median error is 26% (0.08 eV), more often too high than too low, which misses our mark of 20%. Between cases that share an adatom or a substrate and differ by over 0.1 eV, it has the right order in 169 of 186 pairs, with a mean error of 47% of the mean difference. The measurements have errors too, and those of different laboratories sometimes differ severalfold. On the 67 that all three have, the median errors are 25% in r²SCAN+rVV10, 26% in PBEsol and 19% in RPBE.", "Against 26 measured adsorption energies of metal atoms, nearly all on metals, r²SCAN+rVV10's median error is 26% (0.53 eV; always guessing the measured median gives 15%), and it binds too strongly in 21. That misses our mark of 10%.", "A harder search from other starts, begun on another potential, was made for 24 random cases of this sort. It changed none of 31 barriers by over 0.03 eV, and 2 more had a value in only one of the searches. Rearranged structures are only met by chance, and it met one over 0.1 eV below the usual search's lowest in 1 of those cases. In one its lowest site was 1.6 eV (20%) higher.", "In 15 random cases on flat metals, two more layers with a finer k-mesh and more vacuum changed barriers by a mean of 0.01 eV (2% of their mean size) and at most 0.03 eV, and adsorption energies by a mean of 0.04 eV (1% or less of their mean size) and at most 0.14 eV. In 1 case the larger cell gave no barrier. In one more the two cells' lowest sites were unlike structures, 2.8 eV apart.", "In 11 random cases on flat metals, a wider cell changed barriers by a mean of 0.01 eV (3% of their mean size) and at most 0.07 eV, and adsorption energies by a mean of 0.04 eV (1% of their mean size) and at most 0.11 eV. In one more the two cells' lowest sites were unlike structures, 1.1 eV apart."], "meanings": "An adsorption energy is from the clean slab and the free atom, and is negative where the atom binds. A barrier for hopping is the highest saddle on the lowest route that was found from the adatom's lowest site to a copy of it, less that site's energy. A structure counts as rearranged, and not as a site, if an atom of the slab has left its place, or if the adatom lies over 2 Å below where it would touch the slab from above (by covalent radii). In an exchange the adatom takes a surface atom's place, and that atom becomes the adatom. Its barrier also counts from the lowest site.", "energies_eV": {"barrier for hopping, in the easiest direction": {"r²SCAN+rVV10": 0.112, "PBEsol": 0.108, "RPBE": 0.108}, "barrier for hopping, in any other direction": {"r²SCAN+rVV10": 0.4, "PBEsol": 0.389, "RPBE": 0.354}, "barrier for exchange with a surface atom": {"r²SCAN+rVV10": 0.296, "PBEsol": 0.311, "RPBE": 0.256}, "adsorption energy": {"r²SCAN+rVV10": -1.723, "PBEsol": -1.688, "RPBE": -1.466}}, "agreement_between_methods": ["The barrier for hopping spans 0.004 eV among these 3 methods, or 4% of their mean size.", "The adsorption energy spans 0.257 eV among these 3 methods, or 16% of their mean size.", "Of the easiest hop and exchange, the easiest hop is lower in r²SCAN+rVV10, PBEsol and RPBE.", "They agree on the sign of each energy that more than one of them gives."], "rates_per_second": {"about": "At 25, 100, 250 and 400 °C, for crossing one copy of that saddle from the site that its barrier counts from, by transition-state theory with no tunnelling or recrossing. Every method takes r²SCAN+rVV10's prefactors, which treat the adatom alone, on a held slab, as a quantum harmonic oscillator. The prefactors haven't been checked against measurements, and an error of 0.1 eV in a barrier changes a rate 49-fold at 25 °C and 5.6-fold at 400 °C.", "hopping, in the easiest direction": {"prefactor": "1.9e12, 1.9e12, 1.9e12, 1.9e12 (from vibrations of 2.1, 3.4 and 4.4 THz at the site, and 3.8 and 4.4 THz across the saddle)", "note": "The barrier is under 3 kT from 250 °C in r²SCAN+rVV10, PBEsol and RPBE. The motion is then no longer by separate hops, and the rate is only a scale.", "r²SCAN+rVV10": "2.4e10, 5.7e10, 1.6e11, 2.7e11", "PBEsol": "2.8e10, 6.5e10, 1.7e11, 2.9e11", "RPBE": "2.8e10, 6.5e10, 1.7e11, 2.9e11", "fastest_over_slowest": "1.2, 1.1, 1.1, 1.1"}, "hopping, in any other direction": {"prefactor": "2.9e12, 2.9e12, 2.9e12, 2.9e12 (from vibrations of 2.1, 3.4 and 4.4 THz at the site, and 2.2 and 4.8 THz across the saddle)", "r²SCAN+rVV10": "5.0e5, 1.1e7, 4.1e8, 2.9e9", "PBEsol": "7.7e5, 1.6e7, 5.2e8, 3.5e9", "RPBE": "3.0e6, 4.8e7, 1.1e9, 6.5e9", "fastest_over_slowest": "6, 4.2, 2.8, 2.2"}, "exchange with a surface atom": {"prefactor": "1.9e12, 1.9e12, 1.9e12, 1.9e12 (assumed to be that for hopping in the easiest direction, so these rates may be tenfold off or more)", "r²SCAN+rVV10": "1.9e7, 1.9e8, 2.6e9, 1.1e10", "PBEsol": "1.0e7, 1.2e8, 1.9e9, 8.7e9", "RPBE": "8.8e7, 6.5e8, 6.4e9, 2.3e10", "fastest_over_slowest": "8.5, 5.5, 3.4, 2.6"}}, "routes_in_r²SCAN+rVV10": {"barrier for hopping, in the easiest direction": "The route runs along the close-packed rows. On the corrected potential the route has 1 move, of 2.8 Å, and advances by (2.8, 0.0) Å.", "barrier for hopping, in any other direction": "The route runs across the close-packed rows. On the corrected potential the route has 1 move, of 4.0 Å, and advances by (0.0, -4.0) Å.", "barrier for exchange with a surface atom": "On the corrected potential the Al atom that is pushed out ends 5.2 Å from where the adatom was, across the close-packed rows."}, "sites_and_saddles_in_r²SCAN+rVV10": {"lowest site": {"place": "a hollow of the trough", "nearest_neighbours_A": "4 Al at 3.19, 1 Al at 3.33", "height_over_the_clean_slab's_outermost_atom_A": 2.04, "most_displaced_atom_of_the_slab": "Al, by 0.04 Å", "adatom's_Bader_charge_e": 0.82, "adatom's_Hirshfeld_moment_muB": 0.0, "change_in_the_work_function_eV": -0.69, "atoms_around_the_adatom_A": "Na 0.00 0.00 0.00; Al -1.43 -2.02 -2.02; Al -1.42 2.02 -2.02; Al 1.43 -2.02 -2.02; Al 1.43 2.02 -2.01; Al 0.00 0.00 -3.33"}, "saddle of the hop in the easiest direction": {"energy_over_the_lowest_site_eV": 0.112, "place": "a long bridge, in the trough", "nearest_neighbours_A": "2 Al at 2.98", "height_over_the_clean_slab's_outermost_atom_A": 2.1, "most_displaced_atom_of_the_slab": "Al, by 0.11 Å", "adatom's_Bader_charge_e": 0.82, "adatom's_Hirshfeld_moment_muB": 0.0, "change_in_the_work_function_eV": -0.76, "adatom's_rough_share_of_the_motion_along_the_path": 0.97, "atoms_around_the_adatom_A": "Na 0.00 0.00 0.00; Al 0.00 -2.10 -2.11; Al 0.00 2.11 -2.11; Al -1.40 0.00 -3.35; Al 1.40 0.00 -3.35; Al -2.82 -2.01 -2.09; Al -2.82 2.01 -2.09; Al 2.82 2.01 -2.09; Al 2.83 -2.01 -2.09"}, "saddle of the hop in another direction": {"energy_over_the_lowest_site_eV": 0.4, "place": "a short bridge, on a row", "nearest_neighbours_A": "2 Al at 3.02", "height_over_the_clean_slab's_outermost_atom_A": 2.68, "most_displaced_atom_of_the_slab": "Al, by 0.06 Å", "adatom's_Bader_charge_e": 0.79, "adatom's_Hirshfeld_moment_muB": 0.0, "change_in_the_work_function_eV": -1.09, "adatom's_rough_share_of_the_motion_along_the_path": 0.99, "atoms_around_the_adatom_A": "Na 0.00 0.00 0.00; Al 1.46 -0.01 -2.64; Al -1.46 -0.01 -2.64; Al 0.00 1.97 -3.96; Al 0.00 -1.98 -3.96; Al 1.41 3.96 -2.66; Al -1.41 3.96 -2.66; Al -1.41 -3.97 -2.66; Al 1.41 -3.97 -2.66"}, "saddle of the exchange": {"energy_over_the_lowest_site_eV": 0.296, "nearest_neighbours_A": "1 Al at 3.04, 1 Al at 3.12, 1 Al at 3.31, 1 Al at 3.43, 1 Al at 3.45", "height_over_the_clean_slab's_outermost_atom_A": 1.77, "most_displaced_atom_of_the_slab": "Al, by 1.74 Å, with its neighbours 1 Al at 2.68, 1 Al at 2.69, 2 Al at 2.86, 1 Na at 3.04 Å", "adatom's_Bader_charge_e": 0.82, "adatom's_Hirshfeld_moment_muB": 0.0, "change_in_the_work_function_eV": -0.38, "adatom's_rough_share_of_the_motion_along_the_path": 0.11, "atoms_around_the_adatom_A": "Na 0.00 0.00 0.00; Al -0.52 -2.88 -0.83; Al -0.19 2.57 -1.76; Al 1.22 0.50 -3.03; Al -1.58 0.49 -3.01; Al 2.61 -1.48 -1.71; Al -2.92 -1.57 -1.71; Al 2.65 2.52 -1.76"}, "end of the exchange": {"nearest_neighbours_A": "1 Al at 3.13, 1 Al at 3.15, 1 Al at 3.24, 1 Al at 3.28, 1 Al at 3.31, 1 Al at 3.69", "height_over_the_clean_slab's_outermost_atom_A": 1.3, "most_displaced_atom_of_the_slab": "Al, by 3.12 Å, with its neighbours 1 Al at 2.59, 1 Al at 2.70, 1 Al at 2.74, 1 Al at 2.75, 1 Na at 3.13 Å", "adatom's_Hirshfeld_moment_muB": 0.0, "change_in_the_work_function_eV": -0.14, "atoms_around_the_adatom_A": "Na 0.00 0.00 0.00; Al -1.80 -2.56 0.13; Al 2.84 -0.37 -1.31; Al -2.97 -0.47 -1.20; Al 1.31 1.57 -2.56; Al -1.53 1.54 -2.50; Al 1.32 -2.28 -2.58; Al -0.11 3.58 -1.29; Al -1.52 -2.36 -2.60; Al -0.11 -0.38 -4.02"}}, "clean_surface": {"work_function_eV": {"r²SCAN+rVV10": 4.03, "PBEsol": 4.01, "RPBE": 3.91}}, "free_atom": {"moment_muB": {"r²SCAN+rVV10": 1.0, "PBEsol": 1.0, "RPBE": 1.0}}, "run_times": ["r²SCAN+rVV10 relaxation of a bulk metal in the DFT code (1 atoms): 7 s on 8 vCPUs (AMD EPYC).", "r²SCAN+rVV10 relaxation of a clean slab (84 atoms): 137 s on 16 vCPUs (AMD EPYC).", "search for sites and paths on the learned potential PET-MAD-S v1.6.0 (85 atoms): 137 s on 8 vCPUs (Intel Xeon).", "r²SCAN+rVV10 single points that steer the search in the DFT code, 3 runs (85 atoms): 14 to 20 s each on one H100.", "search for sites and paths on the learned potential PET-MAD-S v1.6.0, corrected to the DFT points so far, 2 runs (85 atoms): 489 to 519 s each on 8 vCPUs (Intel Xeon).", "r²SCAN+rVV10 points that settle a minimum, and its search for lower states, in the DFT code, 2 runs (85 atoms): 28 to 42 s each on one H100.", "r²SCAN+rVV10 points that settle a saddle, and its search for lower states, in the DFT code, 3 runs (85 atoms): 33 to 37 s each on one H100.", "r²SCAN+rVV10 single point of a clean slab, with the search for lower states, in the DFT code (84 atoms): 140 s on 16 vCPUs (AMD EPYC).", "r²SCAN+rVV10 states of a free atom in the DFT code (1 atoms): 26 s on 8 vCPUs (AMD EPYC).", "r²SCAN+rVV10 single points for the adatom's vibrations in the DFT code, 3 runs (85 atoms): 17 to 24 s each on one H100.", "PBEsol relaxation of a bulk metal in the DFT code (1 atoms): 5 s on 8 vCPUs (AMD EPYC).", "PBEsol relaxation of a clean slab, 2 runs (84 atoms): 12 to 55 s each on 16 vCPUs (AMD EPYC).", "PBEsol single point of a clean slab, with the search for lower states, in the DFT code (84 atoms): 99 s on 16 vCPUs (AMD EPYC).", "PBEsol states of a free atom in the DFT code (1 atoms): 9 s on 8 vCPUs (AMD EPYC).", "PBEsol points that settle a minimum, and its search for lower states, in the DFT code (85 atoms): 21 s on one H100.", "PBEsol points that settle a saddle, and its search for lower states, in the DFT code, 3 runs (85 atoms): 22 to 28 s each on one H100.", "RPBE relaxation of a bulk metal in the DFT code (1 atoms): 6 s on 8 vCPUs (AMD EPYC).", "RPBE relaxation of a clean slab, 2 runs (84 atoms): 13 to 66 s each on 16 vCPUs (AMD EPYC).", "RPBE single point of a clean slab, with the search for lower states, in the DFT code (84 atoms): 122 s on 16 vCPUs (AMD EPYC).", "RPBE states of a free atom in the DFT code (1 atoms): 10 s on 8 vCPUs (AMD EPYC).", "RPBE points that settle a minimum, and its search for lower states, in the DFT code (85 atoms): 23 s on one H100.", "RPBE points that settle a saddle, and its search for lower states, in the DFT code, 3 runs (85 atoms): 25 to 32 s each on one H100."]}